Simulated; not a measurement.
{"formula": "CaTi4S8", "space_group": "R-3m", "property": "relaxed structure and formation energy", "method": {"name": "r²SCAN", "program": "dft", "known_error": "On compounds other than oxides and halides in our tests, it missed measured formation enthalpies by 0.06 eV per atom and volumes by 1.6% on average. Its competing phases and elements may have used any of our builds. Put on one zero, their energies agreed within 0.13 meV per atom in nine of ten, but about one magnetic run in fifty ended in another state."}, "notes": ["A learned potential took the relaxation's first steps, and DFT finished it. No distortion of lower symmetry was looked for, except any that an order of spins or orbitals brings, so the crystal may be unstable against one.", "The hull is built from a list of measured and predicted phases of these elements, in the same method. Most of those were relaxed by a learned potential and then loosely by DFT, which in a few left the potential's cell as it was.", "In our tests the cohesive energies of 22 transition metals missed by 0.4 eV per atom on average, and a compound carries its elements' errors in proportion.", "The states at the Fermi level are averaged over about 0.1 eV.", "A label such as Ti1 counts that element's sites, in the structure's order.", "The formation energy is relative to fcc Ca, ω-Ti (lower in r²SCAN than its usual form) and orthorhombic S₈.", "The relaxed crystal is itself among the listed phases, one from the Materials Project."], "caution": "Some of these results are doubtful; see the notes after them.", "values": {"formation_energy_eV_per_atom": -1.711, "energy_above_hull_meV_per_atom": 0, "cohesive_energy_eV_per_atom": 5.13, "band_gap_eV": 0.0, "states_at_fermi_level_per_eV_per_atom": 0.43, "unenhanced_sommerfeld_coefficient_mJ_per_K2_per_mol_of_atoms": 1.02, "density_g_per_cm3": 2.94, "volume_Å3_per_atom": 21.19, "magnetic_order": "ferromagnetic", "kind_of_order_is_decided_in_this_method": false, "net_moment_μB_per_formula_unit": 0.49, "dimensions_of_bonding": 3, "is_polar": false, "nearest_neighbours_Å": {"Ti–S": 2.43, "Ca–S": 2.78}, "neighbours": {"Ca": "6 S at 2.78 Å [CaS₆ octahedron, angles 77 to 103°]", "Ti1": "6 S at 2.43 Å [TiS₆ octahedron]", "Ti2": "6 S (2 at 2.43 and 4 at 2.46 Å) [TiS₆ octahedron]", "S1": "3 Ti at 2.43 Å", "S2": "3 Ti (1 at 2.43 and 2 at 2.46 Å) and 1 Ca at 2.78 Å"}, "shortest_distances_of_other_pairs_Å": {"Ti–Ti": 3.44, "Ca–Ti": 3.9}, "lowest_mixture_of_other_formulas": [{"formula": "CaTi8S16", "space_group": "P-3m1", "share_of_atoms": 0.641, "formation_energy_eV_per_atom": -1.611, "structure_is_from": "the Materials Project"}, {"formula": "Ti2S3", "space_group": "Cc", "share_of_atoms": 0.256, "formation_energy_eV_per_atom": -1.641, "structure_is_by_analogy": true}, {"formula": "CaS", "space_group": "Fm-3m", "share_of_atoms": 0.103, "formation_energy_eV_per_atom": -2.461, "structure_is_from": "the Materials Project"}], "energy_above_that_mixture_meV_per_atom": -5}, "structure": {"cell": {"a": 6.878, "c": 20.168}, "sites": [["Ca", "3a", 0, 0, 0], ["Ti", "3b", 0, 0, 0.5], ["Ti", "9d", 0.5, 0, 0.5], ["S", "6c", 0, 0, 0.2361], ["S", "18h", 0.165, 0.835, 0.5711]], "relaxed_in": "r²SCAN", "before_relaxation": {"source": "a calculated one from the Materials Project", "space_group": "R-3m", "cell": {"a": 6.874, "c": 20.176}, "sites": [["Ca", "3a", 0, 0, 0], ["Ti", "3b", 0, 0, 0.5], ["Ti", "9d", 0.5, 0, 0.5], ["S", "6c", 0, 0, 0.2362], ["S", "18h", 0.1647, 0.8353, 0.5711]]}}, "notes_on_the_results": {"notes": ["Through its 6 S, Ca shares edges with 6 Ti, and corners with 6 Ti. Through its 6 S, Ti1 shares edges with 6 Ti, and corners with 6 Ca. Through its 6 S, Ti2 shares edges with 2 Ca and 6 Ti.", "Another structure of this formula, one from the Materials Project in space group C2/m, lies 6 meV per atom above the crystal.", "The magnetic order is undecided, since the lowest states are too close to rank with confidence. DFT often gives a metal weak moments that the real one lacks, so this one's may not be real."]}, "run_times": {"relaxation_and_ground_state": ["r²SCAN single point, 11 runs (13 atoms): from 7 s (50 k-points, spin-polarised) to 20 s (128 k-points, spin-polarised, light settings) on 4 vCPUs (AMD EPYC), summing to 2.7 min.", "r²SCAN single point, 4 runs (spin-polarised): from 11 s to 20 s (both of those: 26 atoms, 64 k-points, light settings) on 16 vCPUs, summing to 54 s.", "r²SCAN relaxation, 3 runs (13 atoms, 196 k-points, 4 steps): from 8 s to 15 s (spin-polarised) on 16 vCPUs (AMD EPYC), summing to 36 s.", "r²SCAN single point with band energies (13 atoms, 7×7×7 k-mesh, bands at 94 k-points, spin-polarised): 26 s on 16 vCPUs (AMD EPYC).", "Together these used 42 vCPU-minutes."]}}